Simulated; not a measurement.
{"formula": "CoRe2O8·4H2O", "space_group": "P-1", "property": "orbital make-up of the electronic states", "method": {"name": "r²SCAN+U+rVV10 (U = 2.3 eV on Co), with Löwdin's projections of the states", "program": "our DFT code", "known_error": "In our tests on eleven compounds of Cr to Ni, VASP's U, which acts on other orbitals than our DFT code's, gave the d states 1 to 9 points more of the valence edge, in one made the lowest empty state another band's, and moved the d states' centre up by up to 0.4 eV and the anion's p down by up to 0.6 in the five where those were compared, while another choice of orbitals often changes a share by 10 to 60% of itself."}, "notes": ["Our DFT code projects the states on free atoms' orbitals, made orthogonal by Löwdin's method, and our own script averages over energy, so counts and shares are approximate.", "A shell's centre is the mean energy of the middle 80% of its filled states, over all its element's atoms, and its marks are the means around their 10% and 90% points. Its count includes its share of the bonds, so a formally empty shell has one too.", "What a shell has below the lowest energy that is counted, as in the 2s bands of N, O and F, is left out, so its count can be short.", "Energies are from the valence-band top, and states are counted down to −12 eV. A shell may have gaps between its marks, so its centre is a mean and needn't be a level. Weight in a distant band can pull a mark far out, and the centre too.", "The U lowers the filled states of the shell that it acts on and raises the empty ones, so these figures depend on its size.", "The shares of the highest filled and the lowest empty state are means over any states that are degenerate with them. Those within 0.3 eV can differ, since a flatter band nearby can outweigh that state.", "The rest of the states lies in shells that aren't named, such as most elements' outer s, or in no orbital, as between the atoms. Most metals' empty p shells aren't projected on, so their neighbours' counts and shares take in part of that weight.", "These states are calculated without spin–orbit coupling, which would split Re 5d.", "The remaining notes are on the crystal's structure and ground state.", "In our tests on oxides, the gap in r²SCAN with a U missed measured ones by 0.5 eV on average, and was about as often too wide as too narrow.", "r²SCAN+U+rVV10 can choose the wrong magnetic order, or give one to a crystal that really has none."], "caution": "The crystal's structure or ground state is in some doubt; see the notes after the results.", "structure": {"cell": {"a": 6.842, "b": 6.263, "c": 6.992, "alpha": 65.76, "beta": 70.64, "gamma": 71.7}, "sites": [["Co", "1a", 0, 0, 0], ["Re", "2i", 0.4283, 0.6706, 0.709], ["O", "2i", 0.0215, 0.3389, 0.776], ["O", "2i", 0.1358, 0.0799, 0.1779], ["O", "2i", 0.2968, 0.8986, 0.814], ["O", "2i", 0.3053, 0.3158, 0.3866], ["O", "2i", 0.3251, 0.7148, 0.4985], ["O", "2i", 0.3946, 0.3994, 0.9079], ["H", "2i", 0.1294, 0.3347, 0.6442], ["H", "2i", 0.0988, 0.5356, 0.2677], ["H", "2i", 0.1988, -0.045, 0.2935], ["H", "2i", 0.2369, 0.1834, 0.0883]], "relaxed_in": "r²SCAN+U+rVV10 (U = 2.3 eV on Co)", "starting_structure": "a calculated one from the Materials Project"}, "values": {"filled_shells": {"Co 3d": {"electrons_per_atom": 7.1, "centre_eV": -2.01, "lower_mark_eV": -5.3, "upper_mark_eV": -0.1}, "Re 5d": {"electrons_per_atom": 3.9, "centre_eV": -5.4, "lower_mark_eV": -6.2, "upper_mark_eV": -4.6}, "O 2p": {"electrons_per_atom": 4.8, "centre_eV": -3.56, "lower_mark_eV": -6.9, "upper_mark_eV": -1.6}, "H 1s": {"electrons_per_atom": 0.3, "centre_eV": -7.53, "lower_mark_eV": -8.0, "upper_mark_eV": -4.9}}, "shares_within_0.3_eV_of_the_valence_band_top_percent": {"Co 3d": 84, "O 2p": 14, "Re 5d": 1, "the rest": 1}, "shares_within_0.3_eV_of_the_conduction_band_bottom_percent": {"Re 5d": 48, "O 2p": 43, "Co 3d": 3, "H 1s": 1, "the rest": 4}, "shares_of_the_highest_filled_state_percent": {"Co 3d": 83, "O 2p": 15, "the rest": 1}, "shares_of_the_lowest_empty_state_percent": {"Re 5d": 46, "O 2p": 39, "Co 3d": 8, "H 1s": 2, "the rest": 5}, "other_spins_edge_below_the_valence_band_top_eV": 0.37, "other_spins_edge_above_the_conduction_band_bottom_eV": 0.03, "top_and_bottom_have_opposite_spins": false}, "ground_state": {"method": "r²SCAN+U+rVV10", "program": "our DFT code", "energy_above_hull_meV_per_atom": 0, "magnetic_order": "ferromagnetic", "kind_of_order_is_decided_in_this_method": false}, "notes_on_the_results": {"notes": ["The remaining notes are on the crystal's structure and ground state.", "The magnetic order is undecided, since the lowest states are too close to rank with confidence.", "The electrons with a U may settle in several states, and this is the lowest that a search found in this cell."]}, "run_times": {"this_property": ["Our DFT code, r²SCAN+U+rVV10 single point with density of states (23 atoms, 80 k-points, 810-point k-mesh for the density of states, spin-polarised): 1.7 min on 16 vCPUs (AMD EPYC)."]}}